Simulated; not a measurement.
{"formula": "Ba4InTaO8", "space_group": "Cmmm", "property": "infrared spectrum", "method": {"name": "r²SCAN, from the harmonic vibrations at Γ and the Born charges", "program": "dft", "known_error": "In our tests of r²SCAN on 200 measured infrared and Raman lines of 41 crystals, half of the frequencies were within 1.6% and nine in ten within 7%, soft ones worst, but no intensity was compared with a measurement."}, "notes": ["By symmetry, the optical modes are 6Ag + 5B1g + 2B2g + 5B3g, seen in Raman spectra alone; 7B1u + 6B2u + 7B3u, seen in infrared spectra alone; and Au, seen in neither.", "Only a few kinds of bond are examined in naming a mode's motion, so it may also stretch others.", "The lines are at their harmonic, transverse frequencies. Stability away from Γ wasn't calculated. Intensities are areas, averaged over directions and for a mole of the formula as it's written. A relative one has the largest as 100, and is null where symmetry forbids the line. Brackets give the direction of the field that is absorbed. Only the main shares of the kinetic energy are given.", "The values leave out spin–orbit coupling.", "The remaining notes are on the crystal's structure and ground state.", "In a wide-gap oxide of Ti, V, Nb, Ta, Mo or W, the gap in r²SCAN is typically 0 to 15% below the measured edge of absorption, by our tests."], "values": {"infrared_active_lines": 20, "strongest_line_cm-1": 315, "its_intensity_km_per_mol": 2784, "total_intensity_km_per_mol": 12615, "highest_polar_longitudinal_frequency_cm-1": 664, "lines": [{"frequency_cm-1": 63, "symmetry": "B3g", "relative_intensity": null, "raman_active": true, "kinetic_energy": "Ba 61%, O 39%"}, {"frequency_cm-1": 80, "symmetry": "B3u (∥ a)", "relative_intensity": 0, "raman_active": false, "kinetic_energy": "Ba 91%"}, {"frequency_cm-1": 81, "symmetry": "B1g", "relative_intensity": null, "raman_active": true, "kinetic_energy": "Ba 83%, O 17%"}, {"frequency_cm-1": 88, "symmetry": "B1u (∥ c)", "relative_intensity": 7, "raman_active": false, "kinetic_energy": "Ba 78%"}, {"frequency_cm-1": 90, "symmetry": "B3g", "relative_intensity": null, "raman_active": true, "kinetic_energy": "Ba 88%"}, {"frequency_cm-1": 91, "symmetry": "B1g", "relative_intensity": null, "raman_active": true, "kinetic_energy": "Ba 87%"}, {"frequency_cm-1": 101, "symmetry": "B2u (∥ b)", "relative_intensity": 0, "raman_active": false, "kinetic_energy": "Ba 92%"}, {"frequency_cm-1": 112, "symmetry": "B3u (∥ a)", "relative_intensity": 23, "raman_active": false, "kinetic_energy": "Ba 44%, O 26%, In 16%"}, {"frequency_cm-1": 116, "symmetry": "B1u (∥ c)", "relative_intensity": 16, "raman_active": false, "kinetic_energy": "Ba 55%, O 20%, In 15%"}, {"frequency_cm-1": 117, "symmetry": "B3g", "relative_intensity": null, "raman_active": true, "kinetic_energy": "O 50%, Ba 50%"}, {"frequency_cm-1": 124, "symmetry": "Ag", "relative_intensity": null, "raman_active": true, "kinetic_energy": "Ba 100%"}, {"frequency_cm-1": 137, "symmetry": "B2g", "relative_intensity": null, "raman_active": true, "kinetic_energy": "O 100%"}, {"frequency_cm-1": 143, "symmetry": "B2u (∥ b)", "relative_intensity": 17, "raman_active": false, "kinetic_energy": "Ba 41%, Ta 36%, O 17%"}, {"frequency_cm-1": 153, "symmetry": "Ag", "relative_intensity": null, "raman_active": true, "kinetic_energy": "Ba 100%"}, {"frequency_cm-1": 166, "symmetry": "B1g", "relative_intensity": null, "raman_active": true, "kinetic_energy": "O 72%, Ba 28%"}, {"frequency_cm-1": 167, "symmetry": "B3u (∥ a)", "relative_intensity": 13, "raman_active": false, "kinetic_energy": "O 72%, Ta 25%"}, {"frequency_cm-1": 176, "symmetry": "B2u (∥ b)", "relative_intensity": 2, "raman_active": false, "kinetic_energy": "In 63%, Ta 22%"}, {"frequency_cm-1": 177, "symmetry": "B1u (∥ c)", "relative_intensity": 24, "raman_active": false, "kinetic_energy": "O 71%, Ta 26%"}, {"frequency_cm-1": 193, "symmetry": "B3u (∥ a)", "relative_intensity": 27, "raman_active": false, "kinetic_energy": "O 50%, In 49%"}, {"frequency_cm-1": 199, "symmetry": "B1u (∥ c)", "relative_intensity": 13, "raman_active": false, "kinetic_energy": "In 57%, O 36%"}, {"frequency_cm-1": 212, "symmetry": "B3g", "relative_intensity": null, "raman_active": true, "kinetic_energy": "O 99%"}, {"frequency_cm-1": 218, "symmetry": "B1g", "relative_intensity": null, "raman_active": true, "kinetic_energy": "O 98%"}, {"frequency_cm-1": 238, "symmetry": "B3u (∥ a)", "relative_intensity": 26, "raman_active": false, "kinetic_energy": "O 87%"}, {"frequency_cm-1": 244, "symmetry": "B1u (∥ c)", "relative_intensity": 30, "raman_active": false, "kinetic_energy": "O 90%"}, {"frequency_cm-1": 266, "symmetry": "Au", "relative_intensity": null, "raman_active": false, "kinetic_energy": "O 100%"}, {"frequency_cm-1": 294, "symmetry": "B3u (∥ a)", "relative_intensity": 17, "raman_active": false, "kinetic_energy": "O 52%, Ta 34%"}, {"frequency_cm-1": 304, "symmetry": "B1u (∥ c)", "relative_intensity": 13, "raman_active": false, "kinetic_energy": "O 60%, Ta 26%"}, {"frequency_cm-1": 315, "symmetry": "B2u (∥ b)", "relative_intensity": 100, "raman_active": false, "kinetic_energy": "O 70%, Ta 18%"}, {"frequency_cm-1": 369, "symmetry": "B3g", "relative_intensity": null, "raman_active": true, "kinetic_energy": "O 100%"}, {"frequency_cm-1": 371, "symmetry": "B1g", "relative_intensity": null, "raman_active": true, "kinetic_energy": "O 100%"}, {"frequency_cm-1": 400, "symmetry": "Ag", "relative_intensity": null, "raman_active": true, "kinetic_energy": "O 100%"}, {"frequency_cm-1": 446, "symmetry": "B2u (∥ b)", "relative_intensity": 8, "raman_active": false, "kinetic_energy": "O 97%", "motion": "stretches Ta–O"}, {"frequency_cm-1": 451, "symmetry": "Ag", "relative_intensity": null, "raman_active": true, "kinetic_energy": "O 100%"}, {"frequency_cm-1": 475, "symmetry": "B2u (∥ b)", "relative_intensity": 25, "raman_active": false, "kinetic_energy": "O 97%"}, {"frequency_cm-1": 548, "symmetry": "Ag", "relative_intensity": null, "raman_active": true, "kinetic_energy": "O 100%", "motion": "stretches Ta–O"}, {"frequency_cm-1": 571, "symmetry": "B1u (∥ c)", "relative_intensity": 46, "raman_active": false, "kinetic_energy": "O 97%", "motion": "stretches Ta–O"}, {"frequency_cm-1": 572, "symmetry": "B3u (∥ a)", "relative_intensity": 46, "raman_active": false, "kinetic_energy": "O 97%", "motion": "stretches Ta–O"}, {"frequency_cm-1": 582, "symmetry": "B2g", "relative_intensity": null, "raman_active": true, "kinetic_energy": "O 100%", "motion": "stretches Ta–O"}, {"frequency_cm-1": 790, "symmetry": "Ag", "relative_intensity": null, "raman_active": true, "kinetic_energy": "O 100%", "motion": "stretches Ta–O"}]}, "structure": {"cell": {"a": 5.885, "b": 13.358, "c": 5.899}, "sites": [["Ba", "4i", 0, 0.3533, 0], ["Ba", "4j", 0, 0.1458, 0.5], ["In", "2a", 0, 0, 0], ["Ta", "2c", 0.5, 0, 0.5], ["O", "4i", 0, 0.1609, 0], ["O", "4j", 0, 0.3485, 0.5], ["O", "8o", 0.2612, 0, 0.2639]], "relaxed_in": "r²SCAN", "starting_structure": "a calculated one, made by putting other elements into a structure from the Materials Project or the Crystallography Open Database and relaxing it with the learned potential PET-OMat"}, "ground_state": {"method": "r²SCAN", "program": "dft", "energy_above_hull_meV_per_atom": 0, "magnetic_order": "none"}, "notes_on_the_results": {"notes": ["The Born charges, as means over directions and each element's atoms, are 2.69 for Ba, 3.70 for In, 6.29 for Ta and −2.60 for O. A line's dipole needn't follow from the mean Born charges, since their principal values run from −4.14 to −1.85 for O."]}, "run_times": {"this_property": ["r²SCAN DFPT Γ-point phonons, permittivity and Born charges with their ground state (14 atoms, 36 k-points, further k-points of its own for the field's response): 30 s on 16 vCPUs (AMD EPYC)."]}}